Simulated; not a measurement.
{"formula": "CeFe4P12", "space_group": "Im-3", "property": "point defect", "of": {"defect": "Fe vacancy"}, "method": {"name": "r²SCAN supercell at one k-point, searched from several starting structures in PBEsol, corrected for its size, and set against HSE06's band edges", "program": "VASP 6.6.1, with our DFT code for the band edges and the permittivity, and pydefect 0.10.1 for the correction"}, "notes": ["The remaining notes are on the crystal's structure and ground state.", "r²SCAN leaves the 4f electron of trivalent Ce at the Fermi level, which can make an insulator a metal. A partly filled 4f shell has several states in r²SCAN, and a calculation can end in one that is up to 0.1 eV per atom above the lowest."], "values": {"host_band_gap_eV": 1.15, "stable_charges": null, "transition_levels": [{"charges": "+2/+1", "above_valence_band_eV": null, "below_conduction_band_eV": null}], "formation_energy_with_fermi_level_at_valence_band_top_eV": {"+2": 2.03, "+1": null}, "formation_energy_with_fermi_level_in_mid_gap_eV": 3.18, "growth_for_these_energies": {"favours_the_defect": "most", "chemical_potentials_from_elements_at_0_K_eV": {"Fe": -1.39}, "in_equilibrium_with": ["solid CeP from the Materials Project", "solid FeP₄ from the Materials Project"]}, "opposite_growth": {"chemical_potentials_from_elements_at_0_K_eV": {"Fe": -0.47}, "in_equilibrium_with": ["solid CeP from the Materials Project", "solid FeP from the Materials Project"], "adds_to_formation_energy_eV": 0.92}}, "structure": {"cell": {"a": 7.761}, "sites": [["Ce", "2a", 0, 0, 0], ["Fe", "8c", 0.25, 0.25, 0.25], ["P", "24g", 0, 0.151, 0.3513]], "relaxed_in": "r²SCAN", "starting_structure": "a calculated one from the Materials Project"}, "ground_state": {"method": "r²SCAN", "program": "our DFT code", "energy_above_hull_meV_per_atom": 0, "magnetic_order": "none"}, "notes_on_the_results": {"notes": ["Charges from +4 to −2 were calculated, in a supercell of 68 atoms whose images lie 11.0 Å apart. There, at one mean-value k-point, away from Γ, VASP relaxed 21 defect structures with PBEsol, and then, with r²SCAN, the best at each charge that the defect held. A relaxation stops, often at its first step in the second functional, once it is predicted to gain under 4 meV more in the first or 8 meV in the second, and that gain is counted. One that runs out of steps may have up to 50 meV left. The size correction (after Kumagai and Oba) uses a static permittivity of 38.", "Aligned by the mean electrostatic potential, HSE06's valence-band top lies 0.43 eV below r²SCAN's, and its conduction-band bottom 0.16 eV above r²SCAN's, whose gap is 0.56 eV with the supercell's settings. Unless it is said below, a deep level stays put while those edges move, so its depth changes by that edge's shift.", "The level (+2/+1) isn't settled: at a charge of +1, its electron might trap itself in so polar a crystal, and no distortion that would trap it was calculated. At a charge of 0 the electron has a wide orbital made of the band's own states, so that electron's energy is counted from the conduction-band bottom, and moves with it from r²SCAN to HSE06. It isn't clear whether one of its orbitals shifts with a band edge from r²SCAN to HSE06, which leaves its acceptor level (between 0.85 and 1.15 eV above the valence-band top) unsettled.", "At a charge of 0, with two unpaired electrons and 49% of the atoms' spin on four Ce, its 6 nearest P (at first 2.23 Å away) move about 0.05 Å outwards. At a charge of +2, its 6 nearest P (at first 2.23 Å away) move about 0.05 Å outwards. At a charge of +4, its 6 nearest P (at first 2.23 Å away) move about 0.1 Å outwards.", "The following capture's numbers are only for information, and aren't settled, since the energy of one of its two charges isn't. At a charge of +4 the defect can capture an electron from the conduction-band bottom, which frees 0.80 eV. The atoms then move, by 0.8 amu^½ Å in mass-weighted distance, and give 0.02 eV to phonons, so the emission peaks at 0.79 eV. They relax too little within the cell for the phonons' energy to be told from noise, but by a classical estimate the band is 0.07 eV wide at half its height at 300 K. As it came, that energy is 29 meV, for a Huang–Rhys factor of 0.6, which is only for information. The two states' parabolas cross 8.4 eV up, which is the classical barrier to capture without light. Any error in HSE06's gap passes into these energies. This capture is at the level (+4/+3), 0.35 eV above the valence-band top and 0.80 eV below the conduction-band bottom. That isn't among the levels above, since the state at a charge of +3 misses being stable by 0.27 eV where it comes nearest. In that state, with one unpaired electron and 49% of the atoms' spin on two Ce, its 6 nearest P (at first 2.23 Å away) move about 0.1 Å outwards.", "Much of the conduction-band bottom lies on Ce, whose 4f levels r²SCAN misplaces, so the defect's levels are less sure than usual. This method has missed carriers that trap themselves on low-spin Co in its oxides, so it may miss one on Fe here, and a level near a band edge may in truth be deeper.", "These further numbers aren't settled. A state at a charge of +1 isn't counted, since a carrier might trap itself more deeply. A state at a charge of −1 isn't counted, since a carrier is too loosely held for this method to be trusted on its energy. If they are counted, then by r²SCAN's own states, at +4, +3, +2, +1, 0, −1 and −2, (+2/0) lies 0.42 eV below the conduction-band bottom, the metastable (+2/+1) lies 0.37 eV below the conduction-band bottom and (0/−1) lies 0.14 eV below the conduction-band bottom. A carrier in a wide orbital is counted from its band edge there, and moves with it from r²SCAN to HSE06. The energy of so spread an electron depends on the cell. At its one k-point, the perfect crystal's lowest empty level lies 0.02 eV above the conduction-band bottom.", "The charge +3 misses being stable by 0.27 eV. But its hole is taken to move with the valence-band top from r²SCAN to HSE06, which adds 0.43 eV, while those at +4 aren't, in much the same structure. So it may be stable, and its energy and levels aren't settled. Two or more of the vacancy's holes can bond the anions around it in many ways, and the search began from few of those. In our tests on cations' vacancies a wider one lowered some states by over 1 eV, and changed the stable charges of 25 of 38, mostly by adding a positive one low in the gap. So at the charges that hold that many holes the energy may be too high, and a stable charge or a level may be missing or wrong. Whether a charge more positive than +2 is stable isn't known, since that turns on an energy that this method can't give. Whether a charge more negative than +1 is stable isn't known, since that turns on an energy that this method can't give.", "These numbers aren't settled, and are only for information. The charges that came out stable are +4, +2 and 0. With the Fermi level at the valence-band top, the formation energy came out at 1.86 eV at a charge of +4, 2.21 eV at +3, 3.05 eV or less at +1, 3.50 eV at 0 and 5.84 eV at −2. A bound isn't a run's energy, but that of the next charge with a weakly bound carrier added. Counted from the valence-band top, the runs put the level (+4/+2) at 0.08 eV and the level (+2/0) at 0.74 eV.", "Each charge's spin was chosen at a k-point that splits degenerate levels, and in PBEsol unless another came close there, so a higher one may be the true one. HSE06 may make the gap of a non-magnetic compound of Fe far too wide, as it does pyrite's by over 1 eV, so levels may lie nearer one edge or both than is given. The edges' error also passes into the formation energies of charged states, and of those with a shallow or localised carrier.", "The remaining notes are on the crystal's structure and ground state.", "At its size, the gap in r²SCAN is typically 20 to 40% too narrow, by our tests, and can be under half the real one."], "on_the_method": {"known_error": "This sort of defect wasn't checked systematically, but donors' levels deeper than 0.1 eV were 0.4 eV from measured ones on average, and anion vacancies' 0.6 eV; formation energies were 0.5 eV off for Schottky and Frenkel pairs, nearly all in halides, and a like calculation of neutral oxygen vacancies was 0.8 eV off."}}, "run_times": {"this_property": ["Our DFT code, r²SCAN single point (17 atoms, 4×4×4 k-mesh): 22 s on 4 vCPUs (Intel Xeon Platinum 8175M).", "Our DFT code, HSE06 single point with band energies (17 atoms, 4×4×4 k-mesh, bands at 1 k-point): 54 s on 16 vCPUs (Intel Xeon).", "Our DFT code, r²SCAN single point with band energies (17 atoms, 5×5×5 k-mesh, bands at 4 k-points): 10 s on 4 vCPUs (Intel Xeon).", "Our DFT code, r²SCAN DFPT Γ-point phonons, permittivity and Born charges with their ground state (17 atoms, 6×6×6 k-mesh, 8×8×8 k-mesh for the field's response in a reduced basis): 9.9 min on 16 vCPUs (AMD EPYC).", "pydefect, finite-size charge corrections, 25 runs: 2 to 4 s each on 4 vCPUs, summing to 63 s.", "Its runs, timed or not, include those on the perfect crystal, and any on an element, but not those behind its hull of competing phases."]}}